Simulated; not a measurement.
{"formula": "PrH2", "space_group": "Fm-3m", "property": "relaxed structure and ground state", "method": {"name": "optB88-vdW", "program": "VASP 6.6.1", "in_general": "The crystal is relaxed with density functional theory in VASP, a plane-wave PAW code, using optB88-vdW, a nonlocal van der Waals functional, with spin. DFT starts from a learned potential's guess (PET-MAD or PET-OMat) where that lies near the starting structure, and from the starting structure too where the guess goes far. A few collinear magnetic orders are tried wherever a moment survives, and the relaxation keeps the starting symmetry unless such an order lowers it. All this is at 0 K, for perfectly ordered crystals, without zero-point energy, spin–orbit coupling or a Hubbard U. VASP gives the energies, forces and stresses, and our own optimiser moves the atoms and the cell, with the stress corrected for the finite cutoff.", "caveats": ["Holding 4f in the core can leave false steps in formation energy against La and Lu, which keep it in the valence. We haven't measured them in optB88-vdW. A frozen 4f shell overstates the lanthanides' contraction. In our r²SCAN tests against measured cells, insulators' volumes were typically 2% too large with Pr or Nd and 1 to 2% too small with Dy to Tm, against 0.5% too large with Y, La or Lu.", "Our PAW files hold the 4f electrons of Pr in the core, as those of a trivalent ion, so its 4f moments and levels are left out unless a method treats that shell by name."]}, "notes": ["Pr is calculated as trivalent, with its 4f electrons held in the core, so their moment and levels are left out.", "Holding 4f in the core can leave false steps in formation energy against La and Lu, which keep it in the valence. We haven't measured them in optB88-vdW. A frozen 4f shell overstates the lanthanides' contraction. In our r²SCAN tests against measured cells, insulators' volumes were typically 2% too large with Pr or Nd and 1 to 2% too small with Dy to Tm, against 0.5% too large with Y, La or Lu."], "values": {"volume_Å3_per_atom": 14.24, "density_g_per_cm3": 5.56, "formation_energy_eV_per_atom": -0.679, "band_gap_eV": 0.0, "magnetic_order_without_4f_moments": "none"}, "structure": {"cell": {"a": 5.549}, "sites": [["Pr", "4a", 0, 0, 0], ["H", "8c", 0.25, 0.25, 0.25]], "relaxed_in": "optB88-vdW", "starting_structure": "a measured one, of the deuterated compound, from the Crystallography Open Database", "before_relaxation": {"space_group": "Fm-3m", "cell": {"a": 5.491}, "sites": [["Pr", "4a", 0, 0, 0], ["H", "8c", 0.25, 0.25, 0.25]]}}, "measured": ["Measured at an unlisted temperature: a = 5.491 Å (Arons and Cable, Solid State Communications 55, 835, 1985; COD 1537670). That crystal had deuterium in place of hydrogen. The relaxed volume is 3.2% larger."], "notes_on_the_results": {"notes": ["Relaxed PrH₂: space group Fm-3m, 3 atoms in the primitive cell, 14.24 Å³ per atom, 5.56 g/cm³", "Neighbours: Pr has 8 H at 2.40 Å and 12 Pr at 3.92 Å [PrH₈ cube]. H has 4 Pr at 2.40 Å.", "Formation energy: −0.679 eV per atom, from double hcp Pr (space group P6_3/mmc) and H₂ molecules.", "Magnetism: no moments. No lower state came from starting with parallel spins. The first, coarse run had moments, which died in the relaxation. Pr's 4f moment is left out, since its 4f electrons are held in the core.", "Band gap (optB88-vdW): none, so it is a metal. The density of states at the Fermi level, averaged over about 0.1 eV, is 0.28 per eV per atom."]}, "run_times": {"this_calculation": ["VASP, optB88-vdW single point, 3 runs (3 atoms, light settings): from 10 s (5×5×5 k-mesh, spin-polarised) to 16 s (8×8×8 k-mesh) on 16 vCPUs, summing to 40 s.", "The learned potential PET-OMat, finite-difference Hessian to precondition DFT's relaxation, 3 runs (3 atoms): 8 to 13 s each on 4 vCPUs (Intel Xeon), summing to 32 s.", "VASP, optB88-vdW relaxation, 3 runs (3 atoms, 3 steps): from 35 s (432 k-points, spin-polarised) to 41 s (14×14×14 k-mesh) on 16 vCPUs (Intel Xeon), summing to 1.9 min.", "VASP, optB88-vdW single point with band energies (3 atoms, 1,024 k-points, bands at 108 k-points): 16 s on 16 vCPUs (AMD EPYC).", "Together these used 48 vCPU-minutes."]}}